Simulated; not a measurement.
{"formula": "Sr2AuZn2", "space_group": "C2/m", "property": "optical response and colour of a metal", "method": {"name": "r²SCAN", "program": "dft", "known_error": "In our tests on 21 metals, its reflectance near 633 nm missed the measured one by 4 percentage points in the median, but by 19 to 28 in copper, TiN and AuAl₂, and in an earlier test by 38 in VN."}, "notes": ["The spectrum is that of independent particles, without local fields or spin–orbit coupling. The free electrons' damping isn't calculated, but taken as 0.1 eV. The transitions between bands are smeared by 0.1 eV, and their lifetimes, which would smooth peaks and dips, are left out.", "A reflectance is a flat surface's at normal incidence, and the colour is that of its mirror reflection in daylight. They and ε are means over polarisations. The film is free-standing and has that mean ε, and the sunlight is AM1.5G. The sphere is far smaller than the wavelength, and a value for a range is a mean over photon energy.", "r²SCAN puts the filled d bands of Au too high, so any transitions from them begin too low, in a true metal by some tenths of an eV.", "The lowest plasmon is taken as the first energy at which ε₁ rises through zero with an ε₂ under 2, or under 5 if that zero is sharp. The strongest peak of energy loss can lie far higher. Over 8 eV ε₁ often grazes zero, so the plasmon can be many eV wide, and another zero could have counted. Its energy hasn't been tested against measurement."], "structure": {"cell": {"a": 11.597, "b": 4.492, "c": 11.85, "beta": 116.88}, "sites": [["Sr", "4i", 0.0947, 0, 0.389], ["Sr", "4i", 0.2984, 0, 0.8564], ["Au", "4i", 0.4248, 0, 0.1803], ["Zn", "4i", 0.0414, 0, 0.9169], ["Zn", "4i", 0.3911, 0, 0.3891]], "relaxed_in": "r²SCAN", "starting_structure": "a calculated one from the Alexandria database"}, "values": {"unscreened_plasma_energy_of_free_electrons_eV": 3.3, "least_unscreened_plasma_energy_over_polarisations_eV": 2.45, "polarisation_of_plasmon_and_onset": "in the direction in which the crystal conducts best", "lowest_plasmon_eV": 8.99, "interband_onset_eV": null, "reflectance_percent": {"450 nm": 56, "550 nm": 61, "633 nm": 70, "650 nm": 71}, "permittivity_at_633_nm": {"ε1": -10, "ε2": 8.2}, "interband_ε2": {"0.5 eV": 106, "0.75 eV": 55, "1 eV": 33, "1.25 eV": 22, "1.5 eV": 15, "2 eV": 7.7, "3 eV": 4.4, "5 eV": 3.5}, "plasmonic_quality_−ε1/ε2_at_633_nm": 1.2, "colour_CIELAB": {"L*": 83, "a*": 3, "b*": 5, "C*": 6}, "sunlight_absorbed_by_an_opaque_piece_percent": 30, "daylight_through_a_10_nm_film_percent": 45, "width_of_hyperbolic_range_eV": 0.0, "absorption_of_a_small_sphere_in_water_um2_per_um3": {"400 to 700 nm": 36, "700 to 1350 nm": 5.1}, "mean_interband_ε2_from_800_to_2500_nm": 40}, "ground_state": {"method": "r²SCAN", "program": "dft", "energy_above_hull_meV_per_atom": 26, "magnetic_order": "none"}, "notes_on_the_results": {"notes": ["The free electrons' plasma energy is 3.30 eV (3.9 along b, 3.4 nearly perpendicular to the ab plane and 2.5 at 7° from a). The plasmon is given for light polarised in the direction in which the crystal conducts best. That polarisation's ε₁ first rises through zero at 4.46 eV, but with an ε₂ of 2.2 that is too damped to count as a plasmon. With such a loss a zero counts only if its width is under a fifth of its energy, and this one's width is 1.87 eV. The lowest zero that is sharp, or has little loss, is the plasmon at 8.99 eV.", "Up to 8 eV, the mean ε₂ of the transitions between bands has a local peak of 3.9 at 5.4 eV. For light polarised in the direction in which the crystal conducts best, the ε₂ of the transitions between bands is already over 1 at 0.3 eV, the lowest energy that is looked at, so no onset is given. A clear window, in which it stays under 1 just above the plasmon, is looked for only where the plasmon lies under 5 eV.", "At 633 nm, by axis, ε is −13 + 8.3i at 15° from c, −11 + 9.5i along b and −6.5 + 6.9i at 42° from a. Depending on the polarisation, the reflectance runs from 63 to 75%, a contrast of 12 points.", "Between 0.5 and 5 eV, a small sphere of it in water absorbs with its most prominent peak at 3.34 eV, where its cross-section for each volume is 112 μm² per μm³ and ε is −3.1 + 2.2i for the polarisation that absorbs most. The sphere's plasmon needs ε₁ near −3.5 and a small ε₂.", "From 5.31 eV to 5.95 eV, ε₁ is negative for one polarisation and positive for another, and that is the widest of several such stretches. But to count as hyperbolic it has to be larger in size than ε₂ in both, and no such range is 0.05 eV wide. Within that stretch it comes nearest at 5.68 eV, where ε is −0.81 + 3.9i at 7° from c and 0.81 + 3.9i nearly perpendicular to the bc plane."]}, "run_times": {"this_property": ["r²SCAN single point with independent-particle optics (10 atoms, 240 k-points, 161 bands, k·p interpolation between the k-points): 55 s on 16 vCPUs (AMD EPYC)."]}}